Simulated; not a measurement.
{"title": "BH₃(g) → BH₂* + H*, at two bonded surface atoms (bare Ge and bare Ge) on otherwise H-covered Ge(110)", "sort": "dissociative adsorption", "process": "epitaxy on Ge from the vapour, or its doping, pretreatment or contamination", "equation": "BH₃(g) → BH₂* + H*", "surface": "H-covered Ge(110): unreconstructed. Each dangling bond bears H, except at the reacting site. The site is two bonded surface atoms (Ge and Ge), which are bare. What it costs to uncover a site isn't counted. In the equation, * marks a group on the surface.", "molecules": ["borane"], "series": [{"series": "dissociative adsorption, as the crystal changes (reaction: BH₃(g) → BH₂* + H*; face: (110); cover of the other sites: H; site: two bonded surface atoms)", "what_changes": "the crystal", "here": "Ge, at two bonded surface atoms (bare Ge and bare Ge)"}, {"series": "dissociative adsorption, as the reaction changes (crystal: Ge; face: (110); cover of the other sites: H; at two bonded surface atoms (bare Ge and bare Ge))", "what_changes": "the reaction", "here": "BH₃(g) → BH₂* + H*"}, {"series": "dissociative adsorption, as the face changes (reaction: BH₃(g) → BH₂* + H*; crystal: Ge; cover of the other sites: H)", "what_changes": "the face", "here": "(110), at two bonded surface atoms (bare Ge and bare Ge)"}], "method": {"slab": "The slab has 5 atomic layers, and was built at the bulk's r²SCAN+rVV10 lattice constants. Its lowest layer is held, as is the underside's ending of H. The top's reconstruction and cover were chosen, and weren't tested against others. For this record DFT relaxed all but the 24 held atoms of the slab's 82 (Ge₆₀H₂₂), in a periodic cell of 12.00 by 11.31 Å at 90° (1.36 nm²) that is 25 Å high.", "dft": "Plane-wave PAW DFT in our DFT code, with a cutoff of 510 eV (around which the plane waves fade out), a 2×2 mesh of k-points shifted from Γ by 0.5 and 0.5 of a step, Gaussian smearing of 0.02 eV and a dipole correction. Each gas is one molecule in a box, at the same cutoff. Structures were converged on r²SCAN+rVV10's own forces, to 0.03 eV/Å unless a doubt says otherwise, by our optimiser, in which a learned potential only chooses the next point. Each energy is then a single point with a search for lower electronic states, magnetic ones included. The values in HSE06-D3(BJ), rev-vdW-DF2 and RPBE are such single points on r²SCAN+rVV10's structures, and not those methods' own minima or saddles. RPBE has no dispersion term, so can put a state that dispersion binds, as it does a large adsorbed molecule, far too high.", "search": "Paths were searched with the potential PET-MAD (PET-MAD-S 1.6, learned from r²SCAN without spin), with D3(BJ) added. From 2 choices of reacting atoms it relaxed 109 poses with the bonds half made, tried to climb from 15 of them to saddles, and drove the bonds from 10 other starts, and found 16 paths, repeats included. One of the lowest paths was then tried in DFT. Each saddle has a negative curvature in DFT, and was followed down on both sides. A lower path, or another reaction altogether, may exist. Any barrier between the gas and the path's start wasn't searched for in DFT.", "clusters": "A value “on a cluster” is the slab's in HSE06-D3(BJ), plus the named method's less HSE06-D3(BJ)'s on H15BGe6, which is cut from each structure around the reacting atoms, with H on its 10 cut bonds. A gas is its own cluster. Those runs are our DFT code's, all-electron and scalar-relativistic, with the functionals in x2c-TZVPPall with added diffuse functions, and with no counterpoise correction. CCSD(T) is on restricted Hartree–Fock orbitals, with a frozen core and frozen natural orbitals, in x2c-TZVPPall, and MP2 adds the step to x2c-QZVPPall with diffuse functions, without extrapolating. Whatever the cluster leaves out, such as most of a molecule's binding by dispersion, stays the hybrid's. As a test of the cut, the change from r²SCAN+rVV10 to HSE06-D3(BJ) in the barrier differs by 0.02 eV between cluster and slab, or 7% of that value.", "zero_point_terms": "They are harmonic, from the vibrations of 12 atoms at and around the reacting bonds, with all the others held. Each is for r²SCAN+rVV10's own states, and needn't suit a method whose value is between others.", "warnings": "The optimiser's points go through the program's interface for dynamics, which can warn of a trajectory's energy whenever the search jumps to an unrelated structure. A real change of electronic state at a given structure shows against its single point, and is then listed as a doubt."}, "known_errors": ["This sort of step missed our check against measurements. Against 3 measured activation energies of hydrides' and HCl's sticking on Si(001) and Ge(001), with zero-point terms added and the lowest of our mechanisms for each, r²SCAN+rVV10 was off by 0.33 eV on average (98% of their mean size), and too low in each. On the same structures the error was 0.26 eV (77%) in HSE06-D3(BJ), 0.21 eV (62%) in rev-vdW-DF2, 0.19 eV (57%) in RPBE. An apparent activation energy of sticking is only a rough measure of the saddle's energy from the gas.", "In 94 random steps of this kind, a second search with two to four times the tries found a path more than 0.1 eV lower, or one with no barrier, in 6, where barriers averaged 1.0 eV. Six slower ones hadn't ended, and neither search can find a mechanism that wasn't among its routes.", "On our structures, mostly of non-metals, VASP's single points repeated 133 of r²SCAN+rVV10's barriers to 0.008 eV on average (1% of their mean size), and 159 reaction energies to 0.012 eV (1%). A finer k-mesh moved such values by under 0.01 eV on average (under 1%), and by 0.17 eV at most.", "Energies are electronic ones, extrapolated to no smearing, with no zero-point, thermal or entropy terms and no spin–orbit coupling. They hold for this slab and coverage, and the slab's size wasn't varied for this case."], "reacting_bonds": {"site_and_mechanism": "BH₂ goes to a surface Ge atom and H to the other", "bonds_to_form": ["B83–Ge4", "H84–Ge8"], "bonds_to_break": ["B83–H84"]}, "outcome": "Two saddles were found on the path.", "values": [{"quantity": "barrier", "definition": "The energy of saddle 1 less that of the path's start. It's the path's largest rise from a minimum to a later saddle.", "eV": {"r²SCAN+rVV10": 0.23, "CCSD(T) on a cluster": 0.19, "HSE06-D3(BJ)": 0.21, "rev-vdW-DF2": 0.29, "RPBE": 0.3, "ωB97M-V on a cluster": 0.17}, "agreement": "The slab's 3 methods with dispersion span 0.08 eV, or 35% of r²SCAN+rVV10's value.", "zero_point_term_to_add_eV": {"r²SCAN+rVV10": -0.01}}, {"quantity": "saddle's energy from the gas", "definition": "The energy of saddle 1 less that of the reactants apart. It's negative where the saddle lies below the gas's level.", "eV": {"r²SCAN+rVV10": -0.87, "CCSD(T) on a cluster": -0.69, "HSE06-D3(BJ)": -0.92, "rev-vdW-DF2": -0.68, "RPBE": -0.37, "ωB97M-V on a cluster": -0.77}, "agreement": "The slab's 3 methods with dispersion agree on the sign, and span 0.24 eV, or 28% of r²SCAN+rVV10's value. RPBE, without dispersion, has the same sign as r²SCAN+rVV10.", "zero_point_term_to_add_eV": {"r²SCAN+rVV10": 0.07}}, {"quantity": "reverse barrier", "definition": "The energy of saddle 1 less that of the path's end. It's the largest such rise on the way back from the path's end.", "eV": {"r²SCAN+rVV10": 0.55, "CCSD(T) on a cluster": 0.7, "HSE06-D3(BJ)": 0.52, "rev-vdW-DF2": 0.35, "RPBE": 0.33, "ωB97M-V on a cluster": 0.61}, "agreement": "The slab's 3 methods with dispersion span 0.20 eV, or 36% of r²SCAN+rVV10's value.", "zero_point_term_to_add_eV": {"r²SCAN+rVV10": 0.01}}, {"quantity": "adsorption energy", "definition": "The energy of intermediate 1 less that of the reactants apart. It's negative where the gas binds. In that state Ge4–B83 formed already, though none of the step's bonds has parted. Only places near the reacting sites were searched.", "eV": {"r²SCAN+rVV10": -1.2, "CCSD(T) on a cluster": -1.02, "HSE06-D3(BJ)": -1.19, "rev-vdW-DF2": -0.88, "RPBE": -0.54, "ωB97M-V on a cluster": -1.01}, "agreement": "The slab's 3 methods with dispersion agree on the sign, and span 0.32 eV, or 27% of r²SCAN+rVV10's value. RPBE, without dispersion, has the same sign as r²SCAN+rVV10.", "zero_point_term_to_add_eV": {"r²SCAN+rVV10": 0.1}}, {"quantity": "reaction energy", "definition": "The energy of the path's end less that of the reactants apart. It's negative where the step releases energy. The product is the minimum in which this path ends, and may not be the lowest.", "eV": {"r²SCAN+rVV10": -1.42, "CCSD(T) on a cluster": -1.39, "HSE06-D3(BJ)": -1.43, "rev-vdW-DF2": -1.03, "RPBE": -0.7, "ωB97M-V on a cluster": -1.38}, "agreement": "The slab's 3 methods with dispersion agree on the sign, and span 0.40 eV, or 28% of r²SCAN+rVV10's value. RPBE, without dispersion, has the same sign as r²SCAN+rVV10.", "zero_point_term_to_add_eV": {"r²SCAN+rVV10": 0.06}}], "rate_constants": {"about": "log₁₀ of rates in s⁻¹ over one saddle at one site, by harmonic transition-state theory. Each takes its method's energies, and r²SCAN+rVV10's quantum vibrations of the atoms that the zero-point terms cover, with those under 50 cm⁻¹ raised to that. The spread is that of the methods with dispersion. It isn't the whole error, since tunnelling, other paths, anharmonic motion and the other atoms' entropy are left out. None is given where a barrier is too low for the theory, or from a molecule that the method binds by under 3kT. They haven't been checked against measurements, and aren't rates of growth or etching.", "tables": [{"of": "From the path's start over saddle 1. The molecule can desorb instead, so this doesn't rank gases by how readily they react.", "rates": [{"celsius": 300, "log10_per_second": {"r²SCAN+rVV10": 10.0, "CCSD(T) on a cluster": 10.4, "HSE06-D3(BJ)": 10.2, "rev-vdW-DF2": 9.5, "RPBE": 9.4, "ωB97M-V on a cluster": 10.6}, "spread_in_decades": 1.1}, {"celsius": 400, "log10_per_second": {"r²SCAN+rVV10": 10.3, "CCSD(T) on a cluster": 10.7, "HSE06-D3(BJ)": 10.5, "rev-vdW-DF2": 9.9, "RPBE": 9.8, "ωB97M-V on a cluster": 10.8}, "spread_in_decades": 0.9}, {"celsius": 500, "log10_per_second": {"r²SCAN+rVV10": 10.5, "CCSD(T) on a cluster": 10.8, "HSE06-D3(BJ)": 10.7, "rev-vdW-DF2": 10.2, "RPBE": 10.1, "ωB97M-V on a cluster": 11.0}, "spread_in_decades": 0.8}]}, {"of": "Backwards from the path's end over saddle 1.", "rates": [{"celsius": 300, "log10_per_second": {"r²SCAN+rVV10": 7.8, "CCSD(T) on a cluster": 6.5, "HSE06-D3(BJ)": 8.2, "rev-vdW-DF2": 9.6, "RPBE": 9.8, "ωB97M-V on a cluster": 7.3}, "spread_in_decades": 3.1}, {"celsius": 400, "log10_per_second": {"r²SCAN+rVV10": 8.6, "CCSD(T) on a cluster": 7.5, "HSE06-D3(BJ)": 8.9, "rev-vdW-DF2": 10.1, "RPBE": 10.3, "ωB97M-V on a cluster": 8.2}, "spread_in_decades": 2.6}, {"celsius": 500, "log10_per_second": {"r²SCAN+rVV10": 9.1, "CCSD(T) on a cluster": 8.2, "HSE06-D3(BJ)": 9.4, "rev-vdW-DF2": 10.4, "RPBE": 10.6, "ωB97M-V on a cluster": 8.8}, "spread_in_decades": 2.2}]}]}, "states": {"about": "All of these are r²SCAN+rVV10's, unless a key names another method. An atom's number is its place in the cell, and a bonded neighbour is any atom within about 1.3 times the sum of the covalent radii, which at a saddle can be a mere contact. Energies count from the surface before the step, with any arriving gas far away. An imaginary wavenumber is from DFT's curvature along a direction that the optimiser's model gave, so its size is a lower limit. Stiff vibrations are the harmonic ones above 1300 cm⁻¹, of the atoms around the reacting bonds alone. Bader's charges are left out where their basins were doubtful, and on a slab with covalent bonds between like atoms, where their signs can mislead. Löwdin's are on another scale, and are too positive by the electrons that their orbitals miss, as their mean shows. A slab's gap and edges are those of the whole thin slab at its k-points, surface states and underside included, so they aren't the material's own. Those points omit Γ, so they can overstate even the slab's gap, and serve only to compare states. Where a molecule has no bound empty level, its LUMO is a state of its box. The dipole is the whole cell's, and is positive where its positive end is on top.", "in_order": [{"state": "the surface before the step", "is": "a minimum", "stiff_vibrations_per_cm": [2015, 2043], "bonded_neighbours_Å": {"Ge4": "Ge8 2.43, Ge7 2.43, Ge16 2.43", "Ge8": "Ge4 2.43, Ge5 2.50, Ge20 2.57"}, "loewdin_charges_e": {"Ge4": 0.18, "Ge8": -0.08, "mean of all atoms": 0.03}, "gap_eV": {"r²SCAN+rVV10": 0.98, "HSE06-D3(BJ)": 1.33}, "band_edges_from_the_vacuum_eV": {"r²SCAN+rVV10": {"highest_filled": -5.0, "lowest_empty": -4.02}, "HSE06-D3(BJ)": {"highest_filled": -5.14, "lowest_empty": -3.81}}, "dipole_e_Å": -0.06}, {"state": "the arriving gas", "is": "a molecule of BH₃", "lengths_Å": {"B83–H84": 1.19}, "stiff_vibrations_per_cm": [2560, 2691, 2692], "bonded_neighbours_Å": {"B83": "H85 1.19, H86 1.19, H84 1.19", "H84": "B83 1.19"}, "loewdin_charges_e": {"B83": 0.02, "H84": 0.06, "mean of all atoms": 0.05}, "homo_lumo_gap_eV": {"r²SCAN+rVV10": 6.27, "HSE06-D3(BJ)": 7.17}}, {"state": "the path's start", "is": "a minimum", "energy_eV": -1.11, "lengths_Å": {"B83–Ge4": 2.09, "H84–Ge8": 3.86, "B83–H84": 1.21}, "stiff_vibrations_per_cm": [2042, 2060, 2437, 2499, 2544], "bonded_neighbours_Å": {"Ge4": "B83 2.09, Ge8 2.42, Ge7 2.45, Ge16 2.54", "Ge8": "Ge5 2.42, Ge4 2.42, Ge20 2.42", "B83": "H86 1.20, H84 1.21, H85 1.21, Ge4 2.09", "H84": "B83 1.21"}, "loewdin_charges_e": {"Ge4": 0.25, "Ge8": 0.2, "B83": -0.57, "H84": 0.06, "mean of all atoms": 0.03}, "gap_eV": {"r²SCAN+rVV10": 0.91, "HSE06-D3(BJ)": 1.25}, "dipole_e_Å": -0.49}, {"state": "saddle 1", "is": "a saddle", "energy_eV": -0.87, "lengths_Å": {"B83–Ge4": 2.15, "H84–Ge8": 2.53, "B83–H84": 1.24}, "angles_deg": {"H84–B83–Ge4": 101, "B83–H84–Ge8": 102}, "imaginary_wavenumber_per_cm": 129, "stiff_vibrations_per_cm": [2045, 2086, 2237, 2490, 2566], "bonded_neighbours_Å": {"Ge4": "B83 2.15, Ge8 2.40, Ge7 2.45, Ge16 2.47", "Ge8": "Ge4 2.40, Ge20 2.42, Ge5 2.42", "B83": "H86 1.20, H85 1.20, H84 1.24, Ge4 2.15", "H84": "B83 1.24"}, "loewdin_charges_e": {"Ge4": 0.16, "Ge8": 0.28, "B83": -0.51, "H84": 0.03, "mean of all atoms": 0.03}, "gap_eV": {"r²SCAN+rVV10": 1.12, "HSE06-D3(BJ)": 1.51}, "dipole_e_Å": -0.41}, {"state": "intermediate 1", "is": "a minimum", "energy_eV": -1.2, "lengths_Å": {"B83–Ge4": 2.16, "H84–Ge8": 1.75, "B83–H84": 1.36}, "stiff_vibrations_per_cm": [1402, 1591, 2040, 2064, 2550, 2663], "bonded_neighbours_Å": {"Ge4": "B83 2.16, Ge7 2.44, Ge16 2.47, Ge8 2.47", "Ge8": "H84 1.75, B83 2.32, Ge5 2.43, Ge20 2.44, Ge4 2.47", "B83": "H86 1.19, H85 1.20, H84 1.36, Ge4 2.16, Ge8 2.32", "H84": "B83 1.36, Ge8 1.75"}, "loewdin_charges_e": {"Ge4": 0.07, "Ge8": 0.24, "B83": -0.42, "H84": 0.1, "mean of all atoms": 0.03}, "gap_eV": {"r²SCAN+rVV10": 1.8, "HSE06-D3(BJ)": 2.17}, "dipole_e_Å": -0.15, "other_bonds_since_the_reactants": "Ge8–B83 formed"}, {"state": "saddle 2", "is": "a saddle", "energy_eV": -1.1, "lengths_Å": {"B83–Ge4": 2.05, "H84–Ge8": 1.6, "B83–H84": 1.81}, "angles_deg": {"H84–B83–Ge4": 102, "B83–H84–Ge8": 91}, "imaginary_wavenumber_per_cm": 452, "stiff_vibrations_per_cm": [1806, 2043, 2058, 2571, 2690], "bonded_neighbours_Å": {"Ge4": "B83 2.05, Ge7 2.43, Ge16 2.44, Ge8 2.48", "Ge8": "H84 1.60, Ge5 2.43, Ge20 2.44, Ge4 2.48, B83 2.45", "B83": "H86 1.19, H85 1.19, Ge4 2.05, Ge8 2.45", "H84": "Ge8 1.60"}, "loewdin_charges_e": {"Ge4": 0.09, "Ge8": 0.13, "B83": -0.3, "H84": 0.04, "mean of all atoms": 0.03}, "gap_eV": {"r²SCAN+rVV10": 1.93, "HSE06-D3(BJ)": 2.31}, "dipole_e_Å": -0.11}, {"state": "the path's end", "is": "a minimum", "energy_eV": -1.42, "lengths_Å": {"B83–Ge4": 1.99, "H84–Ge8": 1.54, "B83–H84": 3.14}, "stiff_vibrations_per_cm": [2042, 2046, 2053, 2581, 2688], "bonded_neighbours_Å": {"Ge4": "B83 1.99, Ge7 2.42, Ge16 2.43, Ge8 2.51", "Ge8": "H84 1.54, Ge5 2.44, Ge20 2.45, Ge4 2.51", "B83": "H86 1.19, H85 1.19, Ge4 1.99", "H84": "Ge8 1.54"}, "loewdin_charges_e": {"Ge4": 0.14, "Ge8": 0.11, "B83": -0.21, "H84": -0.02, "mean of all atoms": 0.03}, "gap_eV": {"r²SCAN+rVV10": 1.87, "HSE06-D3(BJ)": 2.26}, "dipole_e_Å": -0.06}]}, "structures": {"about": "Positions in Å of the reacting groups and the atoms that hold them, with the vacuum along +z. The slab is periodic in its plane, so two bonded atoms may be printed a cell apart. The minima and saddles are r²SCAN+rVV10's.", "the path's start": "Ge4 1.89 4.09 15.53; Ge5 5.98 4.25 15.18; Ge7 0.01 5.63 15.20; Ge8 3.85 5.35 14.88; Ge16 2.03 2.88 13.30; Ge20 3.98 7.09 13.20; B83 1.80 3.07 17.36; H84 2.29 3.89 18.09; H85 0.59 2.96 17.46; H86 2.40 2.03 17.24", "saddle 1": "Ge4 1.94 4.09 15.38; Ge5 6.02 4.24 15.16; Ge7 0.05 5.62 15.18; Ge8 3.90 5.35 14.78; Ge16 1.99 2.80 13.28; Ge20 4.02 7.19 13.22; B83 2.84 4.10 17.34; H84 3.54 5.11 17.27; H85 1.89 4.27 18.05; H86 3.50 3.09 17.45", "saddle 2": "Ge4 1.91 4.15 15.28; Ge5 6.02 4.21 15.13; Ge7 0.01 5.66 15.14; Ge8 3.97 5.51 15.04; Ge16 2.02 2.78 13.27; Ge20 3.98 7.15 13.23; B83 2.87 4.61 17.03; H84 3.87 6.04 16.55; H85 2.22 5.36 17.70; H86 3.78 3.97 17.46", "the path's end": "Ge4 1.92 4.22 15.23; Ge5 6.01 4.27 15.19; Ge7 -0.01 5.68 15.18; Ge8 3.99 5.63 15.21; Ge16 2.01 2.82 13.23; Ge20 3.99 7.06 13.22; B83 2.69 3.79 17.01; H84 4.03 6.58 16.43; H85 2.38 4.49 17.92; H86 3.55 2.97 17.12"}, "run_times": ["relaxations with the learned potential PET-MAD and D3(BJ) (82 atoms): 18 s on 8 vCPUs (Intel Xeon).", "search for the step's paths with the learned potential PET-MAD and D3(BJ) (86 atoms): 2,238 s on 16 vCPUs (AMD EPYC).", "r²SCAN+rVV10 relaxation in our DFT code, with the learned potential PET-MAD choosing the steps, 3 runs (82 to 86 atoms): 60 to 235 s each on 16 vCPUs (AMD EPYC).", "r²SCAN+rVV10 single point in our DFT code, with a search for lower electronic states, 8 runs (82 to 86 atoms): 145 to 292 s each on 16 vCPUs (AMD EPYC).", "r²SCAN+rVV10 relaxation of a molecule in our DFT code, with the learned potential PET-MAD choosing the steps (4 atoms): 18 s on 8 vCPUs (AMD EPYC).", "r²SCAN+rVV10 single point of a molecule in our DFT code, with a search for lower electronic states (4 atoms): 20 s on 8 vCPUs (AMD EPYC).", "r²SCAN+rVV10 search for saddles and their ends in our DFT code, with the learned potential PET-MAD choosing the steps (86 atoms): 1,279 s on 16 vCPUs (AMD EPYC).", "rev-vdW-DF2 single point of a molecule in our DFT code, with a search for lower electronic states (4 atoms): 9 s on 8 vCPUs (AMD EPYC).", "RPBE single point of a molecule in our DFT code, with a search for lower electronic states (4 atoms): 6 s on 8 vCPUs (AMD EPYC).", "HSE06-D3(BJ) single point of a molecule in our DFT code, with a search for lower electronic states (4 atoms): 12 s on 8 vCPUs (AMD EPYC).", "rev-vdW-DF2 single point in our DFT code, with a search for lower electronic states (82 atoms): 96 s on 16 vCPUs (AMD EPYC).", "RPBE single point in our DFT code, with a search for lower electronic states (82 atoms): 79 s on 16 vCPUs (AMD EPYC).", "HSE06-D3(BJ) single point in our DFT code, with a search for lower electronic states (82 atoms): 23 s on one H200.", "rev-vdW-DF2 single points on 5 structures in our DFT code, with a search for lower electronic states (86 atoms): 637 s on 16 vCPUs (AMD EPYC).", "RPBE single points on 5 structures in our DFT code, with a search for lower electronic states (86 atoms): 539 s on 16 vCPUs (AMD EPYC).", "HSE06-D3(BJ) single points on 5 structures in our DFT code, with a search for lower electronic states (86 atoms): 116 s on one H200.", "r²SCAN+rVV10 force constants by finite differences in our DFT code, 6 runs (82 to 86 atoms): 478 to 1,442 s each on 16 vCPUs (AMD EPYC).", "r²SCAN+rVV10 force constants by finite differences in our DFT code (4 atoms): 39 s on 8 vCPUs (AMD EPYC).", "single points of a molecule or a capped cluster in HSE06-D3(BJ), ωB97M-V, r²SCAN+rVV10, in a triple-zeta basis, in our DFT code, 7 runs (4 to 22 atoms): 3 to 56 s each on 8 vCPUs (AMD EPYC, Intel Xeon).", "CCSD(T) of a molecule or a capped cluster in a triple-zeta basis, with MP2 in a quadruple-zeta one, in our DFT code, 6 runs (18 to 22 atoms): 44 to 131 s each on 32 vCPUs (AMD EPYC, Intel Xeon).", "CCSD(T) of a molecule or a capped cluster in a triple-zeta basis, with MP2 in a quadruple-zeta one, in our DFT code (4 atoms): 4 s on 8 vCPUs (AMD EPYC)."]}